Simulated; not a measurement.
{"formula": "Sr4Hf3O10", "space_group": "I4/mmm", "property": "core-level binding energy in X-ray photoemission", "of": {"line": "Sr 3d5/2"}, "method": {"name": "HSE06 without the valence electrons' spin–orbit coupling, with a core electron taken out of one atom in a supercell of 136 atoms, and the valence electrons relaxed (ΔSCF)", "program": "dft", "known_error": "In our tests without moments, this calculation in HSE06 put 15 measured lines of elements past Ti too low by 0.4 to 2.8 eV, so only differences between one element's crystals should be set against measurements."}, "notes": ["The hole leaves the supercell charged. The DFT code adds 0.41 eV for its periodic images, with the electrons' permittivity of 3.9 to 4.0 that it gives in r²SCAN.", "Counted from the valence band's top, an energy tells as much of that top as of the atom's charge, and a spectrum that is counted from the Fermi level would lie higher.", "The sites of Sr are numbered as the structure lists them, and a value without a site is the mean over its atoms.", "The energies are the calculation's own, with no measured line to set their scale. In the supercell, the DFT code's search for a lower state of the electrons was off. Satellites, vibrations and surfaces are left out.", "The remaining notes are on the crystal's structure and ground state.", "The gap in r²SCAN is typically 20 to 30% too narrow, by our tests."], "caution": "The crystal's structure or ground state is in some doubt; see the notes after the results.", "structure": {"cell": {"a": 4.112, "c": 29.121}, "sites": [["Sr", "4e", 0, 0, 0.2957], ["Sr", "4e", 0, 0, 0.4303], ["Hf", "2a", 0, 0, 0], ["Hf", "4e", 0, 0, 0.1424], ["O", "4c", 0, 0.5, 0], ["O", "4e", 0, 0, 0.0708], ["O", "4e", 0, 0, 0.2132], ["O", "8g", 0, 0.5, 0.1409]], "relaxed_in": "r²SCAN", "starting_structure": "a calculated one from the Materials Cloud three-dimensional crystals database, as copied in the data set Massive Atomic Diversity"}, "values": {"binding_energy_from_the_valence_band_top_eV": 130.36, "binding_energy_from_the_valence_band_top_by_site_eV": {"Sr1": 130.0, "Sr2": 130.72}, "counted_from": "the valence band's top"}, "ground_state": {"method": "r²SCAN", "program": "dft", "energy_above_hull_meV_per_atom": 30, "magnetic_order": "none"}, "notes_on_the_results": {"notes": ["The same calculation in plain r²SCAN gives a mean of 132.38 eV. Part of that difference is the core's own, and alike in all of the element's crystals.", "The remaining notes are on the crystal's structure and ground state.", "Another structure of this formula, one from the Materials Project in space group Cmce, lies 20 meV per atom below the crystal."]}, "run_times": {"this_property": ["HSE06 single point (17 atoms, 16 k-points): 15 s on 16 vCPUs (AMD EPYC).", "r²SCAN DFPT permittivity and Born charges with their ground state (17 atoms, 49 k-points, 49-point k-mesh for the density and further k-points of its own for the field's response): 17 s on 16 vCPUs (AMD EPYC).", "pydefect, image-charge correction: 2 s on 4 vCPUs (Intel Xeon).", "HSE06 ΔSCF core-level binding energy from a ground state and a spin-polarised core-hole run, 2 runs (136 atoms, 2 k-points): 71 to 75 min each on 32 vCPUs (Intel Xeon).", "r²SCAN single point (17 atoms, 16 k-points): 7 s on 4 vCPUs (AMD EPYC).", "r²SCAN ΔSCF core-level binding energy from a ground state and a spin-polarised core-hole run, 2 runs (136 atoms, 2 k-points): 2.9 to 3.1 min each on 16 vCPUs (AMD EPYC).", "Together these used 79 vCPU-hours."]}}